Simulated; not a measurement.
{"formula": "GdBiCu2O2Se2", "space_group": "P4mm", "property": "magnetic ground state among collinear orders", "method": {"name": "r²SCAN", "program": "dft", "known_error": "On compounds whose moments are Gd's in our tests, it told rightly whether a magnet has a net moment or is an antiferromagnet in 74 of 88, and gave a net moment to 14 of the 68 antiferromagnets. Its competing phases and elements may have used any of our builds. Put on one zero, their energies agreed within 0.13 meV per atom in nine of ten, but about one magnetic run in fifty ended in another state."}, "notes": ["The moments are spins alone, and a site's is that within a sphere whose radius is about 0.4 of its atom's shortest bond.", "The values with spin–orbit coupling rest on a further run, with no atom moved and the spins started along c. All the others leave it out.", "r²SCAN binds monovalent Cu in oxides too weakly against divalent Cu and the metal, by about 0.1 eV for each Cu atom in our test against measurement. So it makes Cu₂O unstable against CuO and Cu, though the real one is stable.", "The ground state's two gaps alone don't show whether spin–orbit coupling has inverted the bands.", "With spin–orbit coupling a gap in r²SCAN is usually too narrow, unless the bands are inverted, so it needn't be nearer the real one than the gap without."], "caution": "Some of these results are doubtful; see the notes after them.", "values": {"magnetic_order": "antiferromagnetic", "kind_of_order_is_decided_in_this_method": true, "net_moment_μB_per_formula_unit": 0.0, "site_moments_μB": {"Gd": [6.86, -6.86]}, "with_spin_orbit": {"sizes_of_spin_moments_μB": {"Gd": 6.83}}, "without_it_on_the_same_k_points": {"sizes_of_spin_moments_μB": {"Gd": 6.86}}, "list_of_orders": [{"order": "the ground state's order (spins opposed in all of the Gd–Gd pairs at 3.91 Å and none at 8.88 Å)", "energy_meV_per_magnetic_atom": -2.0}, {"order": "spins opposed in all of the Gd–Gd pairs at 3.91 Å and all at 8.88 Å", "energy_meV_per_magnetic_atom": -1.9}, {"order": "spins opposed in half of the Gd–Gd pairs at 3.91 Å and all at 8.88 Å", "energy_meV_per_magnetic_atom": -1.1}, {"order": "spins opposed in half of the Gd–Gd pairs at 3.91 Å and none at 8.88 Å", "energy_meV_per_magnetic_atom": -1.1}, {"order": "parallel spins", "energy_meV_per_magnetic_atom": 0}]}, "structure": {"cell": {"a": 3.911, "c": 8.881}, "sites": [["Gd", "1a", 0, 0, 0], ["Bi", "1b", 0.5, 0.5, 0.2722], ["Cu", "2c", 0.5, 0, 0.6472], ["O", "2c", 0.5, 0, 0.1363], ["Se", "1a", 0, 0, 0.4755], ["Se", "1b", 0.5, 0.5, 0.8259]], "relaxed_in": "r²SCAN", "starting_structure": "a calculated one from the Open Quantum Materials Database"}, "ground_state": {"method": "r²SCAN", "program": "dft", "energy_above_hull_meV_per_atom": 21}, "notes_on_the_results": {"notes": ["By their coarse meshes of k-points, the list's energies can be several meV off.", "Spins are opposed in all of the Gd–Gd pairs at 3.91 Å and in none at 5.53 Å. The spins form alternating (110) layers, 2.8 Å apart.", "This is the lowest state found from six collinear starts. The list's distances and energies, per Gd, are from rougher runs with fewer k-points, on the structure relaxed from parallel spins. With the full k-points, and relaxed only where that promised a gain, this state lies 1.9 meV per Gd below parallel spins. Relaxing this order promised next to no gain, so its structure is the one to which the parallel start relaxed. The list leaves out further states, from 0.0 up.", "At its size, the gap in r²SCAN is typically 20 to 40% too narrow, by our tests, and can be under half the real one."]}}